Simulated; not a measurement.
{"fragment": "I", "formula": "I", "covered_by": "Cl*, 8 in the cell, or 7.9 a nm²", "face": "Ru(0001)", "about": "Part of a network of reactions for the thermal atomic layer deposition of Ru on itself. The slab was cut from the crystal at rev-vdW-DF2's lattice (a = 2.711, c = 4.276 Å), and is 6.4 Å thick, with its lowest 50% of atoms held. In rev-vdW-DF2's tests of this slab with Cl, CO and an adatom, a finer k-mesh than the energies' moved an energy of adsorption by up to 0.01 eV (0.5%), a wider cell (where the site was the same) by 0.01 eV (0.6%), and more held layers by 0.07 eV (3.3%), where the percentages are of those energies' mean size.", "method": "Plane-wave PAW DFT in our DFT code. rev-vdW-DF2 made the structures and vibrations, from starts that learned potentials proposed, and r²SCAN+rVV10, optB88-vdW and RPBE are single points on those structures. optB88-vdW is close kin to rev-vdW-DF2, so their agreement shows little. RPBE has no dispersion, so it binds large fragments too weakly, to the slab and to each other. A star marks what is adsorbed. Energies are electronic, with no zero-point energy unless they say so. PET-MAD ran with D3 dispersion. The slab is Ru64, with its lowest 32 atoms held, in a cell of 1.02 nm² by 22.5 Å, with a dipole correction. Its k-mesh is 2×2 shifted for structures and 3×3 shifted for energies, which are extrapolated from a Gaussian smearing of 0.2 eV. Each energy had a search for lower electronic states. rev-vdW-DF2's also tested for a magnet, and the other methods have spin only where it found one. In a bond or a structure the slab's atoms are marked (s) and the layer's (l), and z is from the slab's highest atom under the layer alone. Atoms count as bonded within 1.22 times the sum of their covalent radii plus 0.1 Å, and hollows of different stacking aren't told apart. Wavenumbers are with the slab held still, so by the reduced mass the stretch of a bond to one of its atoms is too low, by up to about half where that atom is much the lighter. The layer is held still too, so the stretch of a heavy atom's bond to one of its light atoms can be several times too low. The layer's copies are spectators, and whatever the equation names is added to them. Every structure has that same count, which stay whole on the slab but are arranged anew, and its energy is taken against the layer alone, as its own search arranged it, which needn't be the lowest way. What is added can squeeze the spectators into the rest of a small cell, which can cost more than on a wide face at this coverage. Only a metal atom that is added, bare or in a complex, may bond to spectators, and not if one of its ligands is their like. Any other bond to one counts as another species, and so as another step. Whether such a layer would form, or last at a process's temperature, isn't tested here.", "the_layer_alone_in_rev-vdW-DF2": {"copies_by_their_bonds": {"Cl to 3 Ru": 8}}, "known_errors": ["Against 9 binding energies of H, O and small molecules on Ru, Rh and Ir, derived from measurements, the mean absolute error was 0.33 eV (29% of the mean size) in rev-vdW-DF2, 0.49 (43%) in r²SCAN+rVV10, 0.33 (29%) in optB88-vdW and 0.29 (25%) in RPBE. In rev-vdW-DF2, all of them were too strong. RPBE's error is mostly that of NH₃ and two alkanes, which it binds too weakly or not at all. In rev-vdW-DF2, 7 differences between them of over 0.2 eV (0.61 on average) were 25% off, and 100% had the right sign. So rev-vdW-DF2 missed our pass mark (0.2 eV and 25%, with differences under 50% off and 85% right in sign). Trends between faces are barely tested. No measured case had a halogen, a precursor or a large ligand, or was on Mo or a compound.", "That check is of clean faces. Among spectators only two values were checked, water's binding among O on Ru and CO's barrier to burning among O on Rh (with 0.44 of a layer, against the measured 0.5), and the mean absolute error was 0.18 eV (20% of the mean size) in rev-vdW-DF2, 0.33 (37%) in r²SCAN+rVV10, 0.18 (21%) in optB88-vdW and 0.27 (30%) in RPBE. These are too few for a pass.", "A lower arrangement may exist. A fragment that is no step's reactant has seldom had such a start.", "Of 161 random states and tops on covered faces, a search twice as long from another seed found one lower by over 0.1 eV for 29 (18%), by 1.12 eV at most, and only a higher one for 25. It found one for 1 of the 2 that had none.", "In 14 random cases with no spin in the narrower cells, VASP's r²SCAN+rVV10 gave the saddles' heights over their two ends within 0.008 eV of this program's on average (1.0% of their mean size), and 0.04 eV at worst."], "search": "The learned potential PET-MAD relaxed 56 starts, and then 32 changes to the lowest. Another learned potential relaxed the lowest again. DFT relaxed 5 of the proposed structures.", "reaction": "I(g) → I*", "its_energy_eV": {"covered": {"rev-vdW-DF2": -1.92, "r²SCAN+rVV10": -1.93, "optB88-vdW": -1.94, "RPBE": -1.02, "range": "0.92 eV, 54% of their mean size (0.02 eV without RPBE)", "signs": "agree"}, "clean": {"rev-vdW-DF2": -3.7, "r²SCAN+rVV10": -3.9, "optB88-vdW": -3.61, "RPBE": -2.98}}, "rise_from_the_clean_face_eV": {"rev-vdW-DF2": 1.78, "r²SCAN+rVV10": 1.97, "optB88-vdW": 1.66, "RPBE": 1.96, "range": "0.31 eV, 17% of their mean size (0.31 eV without RPBE)", "signs": "agree"}, "in_rev-vdW-DF2": {"bonded": "I to 2 Ru", "bonded_on_the_clean_face": "I to 3 Ru", "bonds_to_the_slab_Å": {"I1–Ru(s)": [2.61, 2.86]}, "bader_charge_e": -0.06, "work_function_eV": {"the_layer_alone": 5.5, "with_it": 5.64}, "wavenumbers_cm-1": "59 75 134", "to_the_nearest_spectators_Å": ["I1–Cl(l) 3.48", "I1–Cl(l) 3.64", "I1–Cl(l) 3.66"], "structure_Å": "I1 0.00 0.00 2.35; Ru(s) -0.95 -0.04 -0.08; Ru(s) 1.77 -0.02 0.11; Cl(l) 3.47 -0.04 2.05; Cl(l) 1.78 3.15 1.92; Cl(l) 1.77 -3.17 1.90"}, "run_times": ["a search for a fragment's layers with the learned potential PET-MAD (77 atoms): 969 s on 16 vCPUs (AMD EPYC).", "anneals by molecular dynamics, and relaxations with a learned potential, and not DFT (72 atoms): 105 s on one shared H100.", "relaxations with a learned potential, and not DFT, 2 runs (72 to 73 atoms): 1 s each on one shared H100.", "rev-vdW-DF2 relaxation of a slab in our DFT code, 9 runs (72 to 73 atoms): 48 to 328 s each on 16 vCPUs (AMD EPYC, Intel Xeon).", "rev-vdW-DF2 single point on a slab in our DFT code, with a search for lower electronic states, 3 runs (72 to 73 atoms): 43 to 533 s each on 16 vCPUs (AMD EPYC, Intel Xeon).", "a search for a fragment's poses with the learned potential PET-MAD (65 atoms): 50 s on 16 vCPUs (AMD EPYC).", "a search for a fragment's poses among spectators with the learned potential PET-MAD (73 atoms): 187 s on 16 vCPUs (AMD EPYC).", "r²SCAN+rVV10 single point on a slab in our DFT code, with a search for lower electronic states, 2 runs (72 to 73 atoms): 103 to 138 s each on 16 vCPUs (AMD EPYC).", "optB88-vdW single point on a slab in our DFT code, with a search for lower electronic states, 2 runs (72 to 73 atoms): 39 to 59 s each on 16 vCPUs (AMD EPYC).", "RPBE single point on a slab in our DFT code, with a search for lower electronic states, 2 runs (72 to 73 atoms): 30 to 110 s each on 16 vCPUs (AMD EPYC, Intel Xeon).", "rev-vdW-DF2 force constants of an adsorbate by finite differences in our DFT code (73 atoms): 78 s on 16 vCPUs (AMD EPYC)."]}